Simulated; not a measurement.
{"formula": "LaIn2SnTe4", "space_group": "P2/m", "property": "Bader charges", "method": {"name": "r²SCAN+rVV10, with Bader's analysis of the density", "program": "our DFT code", "known_error": "In our tests on over 100 crystals, our DFT code's and VASP's mean charges of an element differed by 0.01 e in the median, and by about 0.3 e at most, in perchlorates, where our DFT code's match a calculation with all the electrons."}, "notes": ["Sites are numbered by element in the order of the structure's list, and are given only where an element's atoms differ by 0.05 e or more.", "A Bader charge is not an oxidation state: in a salt it's usually smaller, and in an alloy it also counts how the atoms share the space.", "Our own script averages the atoms' charges, and gives any maximum of the density on a bond between two like atoms of a non-metal or metalloid to those atoms.", "Electrons between the atoms, as in an electride, count as an atom's unless the density has a maximum there.", "The values leave out spin–orbit coupling."], "values": {"mean_charges_e": {"La": 1.67, "In": 0.61, "Sn": 0.67, "Te": -0.89}, "charges_of_unlike_sites_e": {"Te1": -0.82, "Te2": -0.96}, "mean_basin_volumes_Å3": {"La": 23.7, "In": 26.0, "Sn": 26.8, "Te": 41.0}}, "structure": {"cell": {"a": 7.899, "b": 4.46, "c": 7.996, "beta": 108.94}, "sites": [["La", "1a", 0, 0, 0], ["In", "1f", 0, 0.5, 0.5], ["In", "1g", 0.5, 0, 0.5], ["Sn", "1e", 0.5, 0.5, 0], ["Te", "2m", 0.2493, 0, 0.7521], ["Te", "2n", 0.2492, 0.5, 0.2457]], "relaxed_in": "r²SCAN+rVV10", "starting_structure": "a calculated one from the Alexandria database"}, "ground_state": {"method": "r²SCAN+rVV10", "program": "our DFT code", "energy_above_hull_meV_per_atom": 114, "magnetic_order": "none"}, "run_times": {"this_property": ["Our DFT code, r²SCAN+rVV10 single point with Bader charges (8 atoms, 336 k-points): 11 s on 16 vCPUs (AMD EPYC)."]}}